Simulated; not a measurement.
{"formula": "Tl2MnCrBr6", "space_group": "I4/m", "property": "refractive index and optical absorption", "method": {"name": "r²SCAN+U+rVV10 by independent particles, moved to HSE06's gap, without excitons, local fields, phonons or spin–orbit coupling", "program": "dft", "known_error": "We have no test on magnets, and in our tests on 54 other crystals with direct gaps over 1.2 eV, it missed the refractive index measured below the gap by 3% on average."}, "notes": ["The onsets share the error of HSE06's gap. In our tests on 44 magnetic insulators of 3d metals, HSE06 missed the measured gap, mostly an edge of absorption, by 0.7 eV on average, and was usually too wide.", "The remaining notes are on the crystal's structure and ground state.", "In our tests on five chlorides and bromides, the gap in r²SCAN with a U was up to 1.5 eV too narrow.", "r²SCAN+U+rVV10 can choose the wrong magnetic order, or give one to a crystal that really has none.", "With a U, an order of the d orbitals can distort a crystal far more than it really does."], "caution": "Some of these results are doubtful; see the notes after them.", "structure": {"cell": {"a": 7.151, "c": 11.214}, "sites": [["Tl", "4d", 0, 0.5, 0.25], ["Mn", "2a", 0, 0, 0], ["Cr", "2b", 0, 0, 0.5], ["Br", "4e", 0, 0, 0.2362], ["Br", "8h", 0.194, 0.3199, 0]], "relaxed_in": "r²SCAN+U+rVV10 (U = 1.7 eV on Mn and 1 eV on Cr)", "starting_structure": "a calculated one from the Alexandria database"}, "values": {"refractive_index_at_long_wavelengths": 2.05, "electronic_permittivity": 4.21, "refractive_index_at_589_nm": 2.12, "refractive_index_at_589_nm_by_polarisation": {"across c": 2.13, "along c": 2.09}, "birefringence_at_long_wavelengths": 0.022, "birefringence_at_589_nm": 0.033, "abbe_number": 22, "onset_of_direct_absorption_at_1_per_μm_eV": 3.88, "onset_above_band_gap_eV": 1.16, "onset_of_direct_absorption_at_10_per_μm_eV": 4.11, "direct_absorption_at_589_nm_per_μm": 0, "efficiency_of_an_ideal_solar_cell_0.5_μm_thick_by_direct_absorption_percent": 0.9}, "ground_state": {"method": "r²SCAN+U+rVV10", "program": "dft", "energy_above_hull_meV_per_atom": 33, "magnetic_order": "antiferromagnetic"}, "notes_on_the_results": {"notes": ["Every transition is moved up by 1.40 eV, which makes the least direct gap 2.78 eV, as in HSE06. The band gap in HSE06 is 2.72 eV, and without phonons nothing is absorbed between the two.", "The transition across r²SCAN+U+rVV10's least direct gap is forbidden or nearly so: its Kane energy 2|p|²/m is under 0.01 eV. The first transition at that point whose mean Kane energy is 1 eV or more lies 2.51 eV higher.", "Direct absorption that is under 1 per μm, but can still matter in a thick piece, begins at the least direct gap of 2.78 eV.", "Some polarisation reaches 1 per μm at 3.84 eV, and at 4.37 eV all of them do, a spread of 0.53 eV. By axis, it is first reached at 3.85 eV across c and 4.37 eV along c.", "Up to 10 eV, the mean ε₂, smoothed by 0.1 eV, has peaks of 1.7 at 4.3 eV and 7.5 at 6.7 eV.", "Sunlight (AM1.5G) offers 3.8 mA/cm² above the band gap of 2.72 eV, of which a film 500 nm thick on a mirror, with no reflection at its front, absorbs 0.4 by direct transitions. With only the radiative loss of a perfect absorber with that gap, a film's efficiency would be 0.9%. That is as uncertain as the absorption near the edge.", "The shift exceeds the gap that it corrects, so the strength of the absorption near the edge is uncertain. Where that absorption is strong, the index is uncertain too, even at long wavelengths. In a magnet one shift for all transitions is crude, and those within an ion's own shell, which colour many such crystals, are missing. If p, d or f levels of Tl form a band edge, spin–orbit coupling mixes them, which can brighten a weak or forbidden transition, though not one that parity forbids, and can shrink the spread between polarisations.", "The remaining notes are on the crystal's structure and ground state.", "The crystal's relaxation began in space group R-3 with 10 atoms in the primitive cell, and didn't keep that symmetry, though it ended within 0.03 Å of some that it had lacked."]}, "run_times": {"this_property": ["HSE06 single point with band energies (20 atoms, 18 k-points, bands at 6 k-points, spin-polarised): 68 s on 32 vCPUs (Intel Xeon).", "r²SCAN+U+rVV10 single point with independent-particle optics (20 atoms, 90 k-points, 45-point k-mesh for the optics, 219 bands, k·p interpolation between the k-points, spin-polarised): 78 s on 16 vCPUs (AMD EPYC).", "r²SCAN+U+rVV10 single point with independent-particle optics (20 atoms, 90 k-points, 1 k-point for the optics, 52 empty bands, spin-polarised): 37 s on 16 vCPUs (AMD EPYC).", "Together these used 67 vCPU-minutes."]}}